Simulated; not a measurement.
{"material": "amorphous C₅₃H₄₇ at 1.715 g/cm³", "nominal_atomic_percent": {"C": 53.0, "H": 47.0}, "how_its_cells_were_made": "Learned potentials (NEPs) cooled 6 melts of about 149 atoms (starting temperature 4000 K) at 8.8 to 35 K/ps, at the stated density. Of several coolings of each, the amorphous one of lowest energy was annealed by the learned potential PET-MAD. The amorphous ones were 6 from NEP89. VASP, in r²SCAN+rVV10 without spin, then relaxed each glass's atoms at 0 K. Springs hindered gas molecules from forming while it was hot. The density is an input. So fast a quench leaves far more dangling bonds than a real film has, and the composition may really crystallise or unmix.", "remarks": ["Some of these results are doubtful; see the notes after them."], "cell": "Number 4 of 6. One cell's values scatter about the glass's.", "atoms_in_the_cell": {"C": 79, "H": 70}, "structure": {"method": "A learned potential's quench, last relaxed in r²SCAN+rVV10 by our DFT code.", "cubic_cell_side_angstrom": 9.957, "positions_angstrom": {"C": [[4.88, 1.56, 6.3], [5.48, 1.67, 2.4], [3.33, 4.31, 3.56], [2.48, 7.66, 0.21], [7.11, 5.9, 7.21], [0.56, 8.12, 6.93], [0.93, 4.86, 2.96], [8.37, 7.42, 5.76], [0.55, 6.51, 1.04], [5.91, 7.0, 5.38], [2.78, 3.5, 8.71], [0.87, 6.63, 7.03], [9.86, 7.75, 5.5], [7.26, 0.66, 1.04], [5.6, 9.11, 4.27], [2.4, 1.73, 6.02], [4.66, 6.48, 0.27], [5.99, 0.61, 1.46], [5.06, 8.9, 6.79], [2.74, 7.31, 4.15], [2.48, 0.13, 0.34], [2.01, 4.85, 4.09], [7.84, 1.92, 3.75], [8.71, 2.55, 4.58], [6.87, 4.24, 0.47], [6.1, 8.37, 3.17], [0.75, 1.48, 3.69], [1.88, 0.64, 3.9], [5.57, 8.27, 1.89], [4.68, 4.32, 7.45], [6.62, 7.02, 9.94], [4.53, 5.48, 6.78], [5.84, 6.91, 1.29], [3.02, 5.69, 6.29], [1.36, 5.66, 1.78], [0.14, 1.51, 7.16], [6.58, 0.82, 8.14], [3.58, 3.31, 7.63], [8.24, 3.52, 0.55], [9.06, 0.51, 6.61], [7.32, 6.83, 4.76], [5.75, 6.46, 6.78], [9.54, 9.11, 1.92], [4.72, 8.9, 9.71], [5.61, 7.73, 7.69], [5.8, 3.49, 9.64], [0.17, 2.13, 4.73], [2.29, 6.35, 7.46], [2.6, 0.7, 5.03], [2.16, 2.41, 9.41], [7.08, 4.93, 8.26], [7.11, 7.31, 3.35], [7.75, 0.02, 8.65], [3.48, 4.44, 2.04], [3.52, 2.13, 6.74], [9.6, 5.93, 7.59], [0.77, 6.44, 5.52], [5.24, 9.32, 1.08], [8.31, 6.42, 6.89], [1.05, 7.52, 0.21], [3.21, 8.84, 9.93], [5.94, 3.94, 8.19], [3.25, 6.54, 0.64], [5.75, 0.38, 6.91], [0.03, 8.42, 9.51], [8.01, 9.82, 0.07], [6.57, 6.2, 2.46], [5.48, 8.42, 5.42], [6.47, 2.43, 3.37], [8.23, 3.62, 5.48], [2.19, 6.15, 4.94], [9.77, 8.69, 8.12], [2.71, 5.57, 1.45], [5.32, 7.53, 9.23], [2.92, 1.35, 9.61], [9.16, 9.11, 0.47], [7.17, 5.57, 9.65], [8.77, 9.6, 7.78], [0.94, 2.25, 6.06]], "H": [[5.25, 6.45, 4.71], [5.9, 5.56, 3.04], [5.56, 2.41, 6.27], [1.42, 0.01, 0.15], [3.41, 9.95, 5.15], [7.03, 1.76, 7.82], [9.69, 8.13, 2.34], [8.18, 1.03, 6.24], [4.86, 5.48, 9.88], [4.8, 3.71, 0.06], [2.83, 4.44, 9.24], [9.59, 2.23, 7.82], [7.87, 1.43, 1.48], [5.19, 0.13, 4.13], [7.18, 3.86, 5.33], [1.48, 8.68, 6.72], [9.72, 4.85, 7.45], [2.69, 4.65, 6.33], [5.89, 2.64, 4.27], [1.16, 2.49, 9.83], [4.77, 1.31, 5.26], [5.93, 2.43, 9.78], [0.84, 0.98, 7.79], [2.35, 5.74, 8.35], [7.42, 5.6, 2.15], [7.93, 8.37, 6.09], [2.02, 7.63, 3.39], [6.33, 3.11, 7.61], [8.04, 7.66, 2.91], [8.81, 9.62, 2.53], [7.53, 5.77, 4.68], [0.79, 3.81, 2.68], [2.15, 9.86, 3.16], [0.55, 9.6, 2.03], [6.63, 3.43, 2.95], [7.98, 4.31, 8.2], [2.78, 7.29, 7.72], [6.51, 0.31, 6.13], [3.11, 3.51, 1.58], [9.49, 9.95, 5.76], [3.43, 3.25, 3.83], [0.24, 1.48, 2.73], [4.16, 4.82, 4.06], [2.93, 8.16, 4.81], [4.89, 9.64, 8.96], [9.06, 4.17, 0.24], [8.35, 3.31, 6.52], [9.53, 6.09, 8.66], [8.8, 4.54, 5.39], [2.57, 0.29, 1.42], [5.95, 1.06, 8.97], [8.28, 2.63, 9.87], [8.16, 0.99, 3.31], [6.49, 4.35, 1.46], [8.22, 5.75, 9.82], [0.16, 5.59, 5.26], [0.97, 3.31, 6.36], [0.05, 8.46, 4.68], [8.48, 3.21, 1.57], [4.54, 4.52, 1.79], [1.63, 4.13, 4.8], [6.65, 8.05, 7.78], [7.47, 7.68, 9.91], [4.64, 1.27, 2.97], [3.94, 1.39, 9.25], [5.01, 2.45, 1.79], [3.97, 9.02, 6.89], [9.91, 5.2, 3.33], [3.67, 7.08, 3.62], [9.43, 6.46, 1.19]]}}, "density": {"method": "It's an input.", "g_per_cm3": 1.72}, "pressure": {"method": "The static pressure at that density, in r²SCAN+rVV10 by our DFT code.", "known_error": "It was within 1.5 GPa of VASP's in 19 films. It depends on the quench, and isn't a prediction of a deposited film's stress.", "gpa": 3.7}, "thermal_conductivity": {"method": "Calculated by the harmonic theory of Allen and Feldman, in r²SCAN+rVV10 without spin, by our plane-wave PAW DFT code. That relaxed the cell's atoms again at its volume, to 0.003 eV/Å, and found its force constants by perturbation theory, at 500 eV and the k-point (¼, ¼, ¼). They were interpolated to 4×4×4 wavevectors, with the long-ranged forces of the Born charges. A mode's diffusivity sums its couplings to the others by the heat flux, and we gave that sum's delta function a Gaussian's standard deviation of 2.5 meV, which is four spacings of the lower half of the modes. The modes have Bose–Einstein statistics, and the structure is frozen at every temperature. Anharmonicity, the long free paths of sound waves, any electrons' heat and a film's interfaces are left out.", "known_error": "It failed its check, and can read far too low. For 17 films of silicon nitride, silicon and carbon at room temperature, it gave a median 0.7 of the measured value, and 0.4 to 1.0 for eight in ten. It told them apart no better than one constant does. Hydrogenated silicon came out at a third of the measured value, and a bulk diamond-like carbon at under a tenth. Three carbon films read 0.8 to 1.5 at room temperature, and 0.4 to 0.9 at 100 K.", "at_300_k_w_per_m_k": 0.8, "along_x_y_and_z_at_300_k_w_per_m_k": [0.844, 0.633, 0.922], "by_temperature_w_per_m_k": {"100 K": 0.308, "150 K": 0.468, "200 K": 0.6, "250 K": 0.709, "300 K": 0.8, "400 K": 0.935, "500 K": 1.03, "600 K": 1.09}}, "dielectric_response": {"method": "Perturbation theory in r²SCAN+rVV10 by our DFT code, on a shifted 2×2×2 mesh, with the ions' part from the harmonic modes at Γ. One soft mode can dominate that part in a cell.", "known_error": "These weren't checked against measurements, and defect levels in a quenched cell's gap can inflate them. In 16 cells the electronic constant was a median 7% above that of a method in VASP, and the static one 11%.", "electronic_dielectric_constant": 4.53, "static_dielectric_constant": 4.76, "mean_born_charges_e": {"C": -0.01, "H": 0.01}}, "notes_on_the_results": {"remarks": ["The cells together hold free molecules, which a real film might lose: 1 C2H6."]}, "run_times": ["r²SCAN+rVV10 relaxation, perturbation theory with a field and Allen–Feldman sums in our DFT code (149 atoms): 863 s on 16 vCPUs (AMD EPYC)."]}